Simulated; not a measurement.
{"formula": "TiPd2CuAu", "space_group": "P2_1/m", "property": "electric field gradients and quadrupole couplings", "method": {"name": "r²SCAN", "program": "our DFT code", "known_error": "These runs use's own PAW data, which differ from the ground state's."}, "notes": ["The gradients are for atoms at rest. Vzz is the tensor's principal value of largest size. A coupling is the size of eQVzz/h, for the isotope's tabulated quadrupole moment Q (Stone, IAEA, INDC(NDS)-0833, 2021). A site's number counts its element's sites in the structure's order.", "Spin–orbit coupling is left out, which can move the gradients at and beside Au. In our tests it moved some heavy elements' by next to nothing, and Bi's in Bi₂Se₃ by over half."], "caution": "Some of these results are doubtful; see the notes after them.", "values": {"sites": {"Ti": {"Vzz_1e21_V_per_m2": 1.24, "asymmetry": 0.76, "isotope": "49Ti", "quadrupole_coupling_size_MHz": 7.39, "highest_NQR_line_MHz": 1.49}, "Pd1": {"Vzz_1e21_V_per_m2": -6.42, "asymmetry": 0.87, "isotope": "105Pd", "quadrupole_coupling_size_MHz": 102, "highest_NQR_line_MHz": 27.7}, "Pd2": {"Vzz_1e21_V_per_m2": 3.99, "asymmetry": 0.92, "isotope": "105Pd", "quadrupole_coupling_size_MHz": 63.6, "highest_NQR_line_MHz": 17.0}, "Cu": {"Vzz_1e21_V_per_m2": -1.67, "asymmetry": 0.31, "isotope": "63Cu", "quadrupole_coupling_size_MHz": 8.88, "highest_NQR_line_MHz": 4.51}, "Au": {"Vzz_1e21_V_per_m2": 6.32, "asymmetry": 0.69, "Vzz_axis": "along b", "isotope": "197Au", "quadrupole_coupling_size_MHz": 83.5, "highest_NQR_line_MHz": 45.0}}}, "structure": {"cell": {"a": 6.198, "b": 3.834, "c": 6.241, "beta": 90.9}, "sites": [["Ti", "2e", 0.2302, 0.25, 0.2517], ["Pd", "2e", 0.046, 0.25, 0.8561], ["Pd", "2e", 0.8482, 0.25, 0.4514], ["Cu", "2e", 0.6517, 0.25, 0.0515], ["Au", "2e", 0.4567, 0.25, 0.6735]], "relaxed_in": "r²SCAN", "starting_structure": "a calculated one from the Alexandria database"}, "ground_state": {"method": "r²SCAN", "program": "our DFT code", "energy_above_hull_meV_per_atom": 47, "magnetic_order": "none"}, "notes_on_the_results": {"notes": ["By Löwdin's projections in our DFT code, Au's d orbitals hold 9.65 electrons, and dxy + dx²−y² − (dxz + dyz)/2 − dz² is 0.00, with z along the axis of Vzz. These counts move charge from anions to cations, so they compare only between sites with like neighbours, and to about 0.03 electron. A positive imbalance makes Vzz more positive, but uneven p orbitals, which aren't counted, often outweigh it.", "The gradient at Pd1 and Pd2 is what is left of large parts that cancel. In our repeats of gradients over 0.3 × 10²¹ V/m² that passed our other checks, our DFT code's and VASP's sizes differed by over a quarter at 3 of 36 sites of Pd.", "The gradient at Au is less sure than the known error says. Those of linear gold(I) were 11 to 38% too small, and those of square-planar gold(III) up to 1.9 mm/s off, most of all where the measured one is near zero.", "At Ti, Pd1, Pd2 and Cu, a coarser mesh of k-points may change the gradient by up to a quarter, or by 0.04 × 10²¹ V/m² where it is small.", "Where the asymmetry is near 1, Vzz's sign and axis say little."]}, "run_times": {"this_property": ["Our DFT code, r²SCAN single point with electric field gradients (10 atoms, 2,700 k-points): 93 s on 16 vCPUs (Intel Xeon).", "Our DFT code, r²SCAN single point with electric field gradients on a coarser k-mesh as a check (10 atoms, 1,260 k-points): 81 s on 4 vCPUs (Intel Xeon).", "Our DFT code, r²SCAN single point (10 atoms, 576 k-points): 16 s on 16 vCPUs (AMD EPYC).", "Together these used 34 vCPU-minutes."]}}